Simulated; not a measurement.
{"reaction": "[Au(H₂O)₂]⁺ + C₃H₃N₂⁻ ⇌ [Au(C₃H₄N₂)(OH)] + H₂O", "what": "Binding of C₃H₃N₂⁻, to give Au(I) with 1 × imidazole, at a net charge of 0", "ligand": {"name": "imidazole", "as_a_neutral_molecule": "C₃H₄N₂", "SMILES_without_its_movable_protons,_and_with_its_donors_numbered": "c1c[n-:1]c[n:2]1"}, "about": "An equilibrium in water at 25 °C and infinite dilution, of the sort that decides what wet etches, cleans and polishes dissolve and keep in solution. A complex here has one central atom, and is given in its lowest form found, with whatever number of bound waters that has. Ions and ligands are crossed to fill series, so many of these species would really precipitate, polymerise or react further, or form too slowly to be seen, and none of that is considered.", "series": ["Binding of C₃H₃N₂⁻, to give M(I) with 1 × imidazole, at a net charge of 0", "Binding of L, with a charge of −1, to give Au(I) with 1 × L, at a net charge of 0", "Binding of C₃H₃N₂⁻, to give Au(I) with n × imidazole, at a net charge of +1 − n"], "method": {"solvent": "There are two models of the water, both inside a continuum. The fuller one gives each solute 12 explicit outer waters, beyond any that are bound to its centre. The other has no outer waters. The continuum has no hydrogen bonds, and hydrates small or highly charged ions too weakly, so without outer waters a reaction that neutralises charge is often too favourable by many powers of ten.", "structures": "The learned potential OrbMol-v2, with a cheap continuum and corrections from DFT, searched the number of bound waters, the donors, the protons' places, the shape and the conformation. The lowest forms were then relaxed in B3LYP-D4 by PySCF, in C-PCM water with SMD's radii, with def2-SVP on H to F, def2-TZVP on heavier atoms (less the main groups' f functions), and diffuse functions on N, chalcogens and halogens. They were ranked by their free energy in ωB97M-V, the main method, less 8 kJ/mol for each bound water, which is our estimate of its gain from outer waters. The lowest was given outer waters, as were any close second and any likely form with one or two more bound waters, which may last only among outer ones. The lowest of those was then taken, by that method and the potential's vibrations, or by DFT's own where those were in doubt. It's used in every method. The model with no outer waters uses the form from which that cluster was begun, which needn't be its own lowest. Except under its clusters, a species is described below as it is with no outer waters.", "outer_waters": "The learned potential searched about 250 arrangements of the outer waters on that form, and B3LYP-D4 relaxed the whole of the likeliest cluster in which the solute keeps its protons and ligands. Its vibrations are from one-sided differences of DFT's forces, less the potential's estimate of their anharmonic error. A solute X has the chemical potential of X(H₂O)₁₂, less that of (H₂O)₁₂ at a twelfth of the liquid's concentration. One minimum so stands for the liquid's many arrangements. Bound waters may come off as it relaxes, which leaves more than 12 outer ones, and those further ones are subtracted at water's own chemical potential. The solute's conformation isn't searched again among the waters, so it may keep an inner hydrogen bond that they would really open. A free ligand, or an ion with only water's ligands, usually has the mean of two or three independent searches. Any CCSD(T) value with outer waters is ωB97M-V's, plus what CCSD(T) changes in the reaction without them, in which each proton is for this counted as H₃O⁺ less H₂O. There is none if a species has another form among the waters.", "free_energies": "All methods share the terms for nuclear motion: a rigid rotor with B3LYP-D4's unscaled harmonic vibrations, from differences of its forces, with Grimme's free-rotor entropy for modes under about 100 cm⁻¹. Small imaginary wavenumbers, which waters' nearly free turns often give, count as real. The terms include the spin's multiplicity and the symmetry number, which for a complex and its clusters is that of its donors on the nearest ideal polyhedron, halved if it's chiral and its ligand isn't. A linear complex has the whole molecule's, if that is larger. Other forms, conformers and orbital degeneracy aren't counted. Solutes are at 1 mol/L, and water is the pure liquid.", "energies": "Final energies are single points by PySCF, in the def2-TZVPD basis with density fitting, in SMD's continuum of water at 25 °C, with SMD18's radii for Br and I and at least 2 Å for each metal. Elements past Kr have def2's scalar-relativistic core potentials, and there is no other relativity, no spin–orbit coupling and no counterpoise correction. The second continuum is C-PCM, with 1.2 times the van der Waals radii (1.32 Å for H, and at least 2.4 Å for metals) and no surface tensions. The values in a vacuum are on the same structures. There most ions with two or more negative charges don't bind their last electrons, which only the basis holds in. CCSD(T) is a composite estimate of its basis limit in a vacuum, with ωB97M-V's solvation energy added: Hartree–Fock in quadruple zeta, MP2's correlation extrapolated from triple and quadruple zeta (both by PySCF), and Psi4's DLPNO-CCSD(T) less its local MP2 in triple zeta, with its normal cut-offs, but for a tight one on pairs and looser ones on triples. The bases are jun-cc-pV(n+d)Z for H, B to F and Al to Cl, cc-pwCVnZ for the d block, and aug-cc-pwCVnZ less its highest diffuse shell for the heavier p block, with core potentials from Cu on. The d block's outer cores and the heavier p block's d shells are correlated, and other cores are frozen. On 14 small reactions of ours, the local approximation was 0.014 eV (0.6% of their mean size) from canonical CCSD(T) on average, and at most 0.04 eV (3%), and bound every complex a little too weakly.", "water": "With outer waters, a water molecule's chemical potential is the step from (H₂O)₁₂ to (H₂O)₁₃, by the means of about 16 searches of each. Without them, it's that of one molecule in the continuum, at 55.34 mol/L.", "properties": "Charges, spins and Wiberg's bond orders are of ωB97M-V's orbitals in SMD, in intrinsic atomic orbitals that are built on the free atoms' Hartree–Fock orbitals. The frontier levels are that calculation's too, where the lowest empty one is often a diffuse state, and the dipole is about the centre of mass.", "tests": "Of 464 species that were searched again with twice the starts, 13 came out over 14 kJ/mol lower with outer waters, which is 2.5 powers of ten in a constant, and 13 as much higher. The largest fall was 25 kJ/mol. Of 925 searches of outer waters on ions that had several, 1 ended over 25 kJ/mol above their middle one, or the lower of two. Such a stray is left out, but wouldn't be noticed in a complex with a ligand, which nearly always has only one. In 189 reactions with no outer waters, ωB97M-V/def2-QZVPPD was 2.9 kJ/mol from the main method on average (4.2% of their free energies' mean size). In 189 reactions with no outer waters, ωB97M-V by Psi4 was 0.9 kJ/mol from the main method on average (1.3% of their free energies' mean size).", "runs": "The runs below include those on rival forms, whose warnings needn't apply to the forms that are used."}, "results": [{"model": "with 12 outer waters", "equation": "[Au(H₂O)₂]⁺ + C₃H₃N₂⁻ ⇌ [Au(C₃H₄N₂)(OH)] + H₂O", "known_error": "Against 553 binding constants that were measured, or follow from measured constants, ωB97M-V's values with 12 outer waters were 2.5 powers of ten off on average (50% of their mean size), with a mean error of +1.8. The other methods' average misses were: PBE0-D3(BJ) 3.3, r²SCAN-D4 2.9, CCSD(T) 2.5 (on 131). Between like-charged cases that differ only in the ion or the ligand, the 2741 changes were off by 67% of their measured mean size, and 92% of the 1754 of a power of ten or more had the right sign. Within one oxidation state, the 2708 changes were off by 67% of their measured mean size, and 92% of the 1736 of a power of ten or more had the right sign. The check of ωB97M-V, whose marks were 2 powers of ten, 50% and 85%, was missed. For the 270 with a ligand that we class, like this one, as binding by one donor, the mean error was +0.3, with a standard deviation of 1.9. For the 47 with this case's charges, the mean error was +0.0, with a standard deviation of 2.1. For the 24 with this ligand, the mean error was +1.0, with a standard deviation of 1.2. Too few have this ion to give an error for those.", "scatter": "Independent searches of one solute's outer waters scatter by about 6 kJ/mol, which here is a standard deviation of about 1.3 in the value.", "log₁₀ K of binding": {"ωB97M-V": 20.2, "PBE0-D3(BJ)": 19.3, "r²SCAN-D4": 20.2, "CCSD(T)": 22.8}, "agreement": "The 4 methods agree in sign, and span 3.5, or 17% of ωB97M-V's value. They share the structures and the model of the water, whose errors aren't in that spread."}, {"model": "with no outer waters", "equation": "[Au(H₂O)₂]⁺ + C₃H₃N₂⁻ ⇌ [Au(C₃H₄N₂)(OH)] + H₂O", "known_error": "Against 553 binding constants that were measured, or follow from measured constants, ωB97M-V's values with no outer waters were 9.3 powers of ten off on average (185% of their mean size), with a mean error of +9.3. The other methods' average misses were: PBE0-D3(BJ) 10.0, r²SCAN-D4 10.1, LC-ωPBE-D3(BJ) 10.4, CCSD(T) 9.1 (on 188). Between like-charged cases that differ only in the ion or the ligand, the 2741 changes were off by 121% of their measured mean size, and 93% of the 1754 of a power of ten or more had the right sign. Within one oxidation state, the 2708 changes were off by 120% of their measured mean size, and 93% of the 1736 of a power of ten or more had the right sign. The check of ωB97M-V, whose marks were 2 powers of ten, 50% and 85%, was missed. For the 270 with a ligand that we class, like this one, as binding by one donor, the mean error was +6.9, with a standard deviation of 5.1. For the 47 with this case's charges, the mean error was +7.4, with a standard deviation of 4.2. For the 24 with this ligand, the mean error was +1.2, with a standard deviation of 1.1. Too few have this ion to give an error for those.", "log₁₀ K of binding": {"ωB97M-V": 27.0, "PBE0-D3(BJ)": 30.1, "r²SCAN-D4": 30.9, "LC-ωPBE-D3(BJ)": 29.8, "CCSD(T)": 29.6}, "agreement": "The 5 methods agree in sign, and span 3.9, or 14% of ωB97M-V's value. They share the structures and the model of the water, whose errors aren't in that spread.", "in_another_continuum": {"ωB97M-V in C-PCM": 31.6}}], "free_energy's_parts_kJ_per_mol": {"ωB97M-V energy in a vacuum": -614.7, "ωB97M-V SMD solvation": 449.4, "B3LYP-D4 nuclear motion, with spin and symmetry": 10.9, "total with no outer waters": -154.4, "ωB97M-V change to the model with outer waters": 38.9, "total with 12 outer waters": -115.4}, "species": [{"species": "[Au(H₂O)₂]⁺", "spin": "singlet", "coordination_number": 2, "shape": "linear", "bonds_to_the_centre": [{"donor": "H₂O", "B3LYP-D4_lengths_Å": [2.071, 2.071], "ωB97M-V_bond_orders": [0.32, 0.32]}], "ωB97M-V_charges_e": {"Au": 0.61, "H₂O, on average": 0.2}, "most_positive_proton": {"on": "O", "ωB97M-V_charge_e": 0.456, "B3LYP-D4_bond_length_Å": 0.975}, "ωB97M-V_levels_eV": {"highest filled": -10.307, "lowest empty": 0.31}, "ωB97M-V_dipole_D": 3.7, "ωB97M-V_SMD_solvation_energy_kJ_per_mol": -307.2, "CCSD_T1_diagnostic": 0.0131, "B3LYP-D4_zero_point_energy_kJ_per_mol": 132.3, "B3LYP-D4_symmetric_stretch_of_the_bonds_to_the_centre_cm⁻¹": 413, "symmetry_number": 2, "searched": {"relaxations by the learned potential": 264, "constitutions ranked by DFT": 5, "forms that DFT began to relax": 6}, "its_clusters_with_outer_waters": [{"hydrogen_bonds_given_to_the_outer_waters": 4, "hydrogen_bonds_taken_from_them": 1, "ωB97M-V_charge_on_them_e": 0.39, "B3LYP-D4_bonds_to_the_centre_Å": {"H₂O": [2.047, 2.049]}, "ωB97M-V_chemical_potential_less_that_with_no_outer_waters_kJ_per_mol": -19.6}, {"hydrogen_bonds_given_to_the_outer_waters": 4, "hydrogen_bonds_taken_from_them": 0, "ωB97M-V_charge_on_them_e": 0.42, "B3LYP-D4_bonds_to_the_centre_Å": {"H₂O": [2.046, 2.055]}, "ωB97M-V_chemical_potential_less_that_with_no_outer_waters_kJ_per_mol": -24.2}, {"hydrogen_bonds_given_to_the_outer_waters": 4, "hydrogen_bonds_taken_from_them": 0, "ωB97M-V_charge_on_them_e": 0.4, "B3LYP-D4_bonds_to_the_centre_Å": {"H₂O": [2.044, 2.048]}, "ωB97M-V_chemical_potential_less_that_with_no_outer_waters_kJ_per_mol": -22.8}]}, {"species": "C₃H₃N₂⁻", "spin": "singlet", "ωB97M-V_most_negative_donor's_charge_e": -0.58, "ωB97M-V_levels_eV": {"highest filled": -7.769, "lowest empty": 1.489}, "ωB97M-V_dipole_D": 1.73, "ωB97M-V_SMD_solvation_energy_kJ_per_mol": -265.9, "CCSD_T1_diagnostic": 0.0125, "B3LYP-D4_zero_point_energy_kJ_per_mol": 152.1, "symmetry_number": 2, "searched": {"relaxations by the learned potential": 132, "constitutions ranked by DFT": 1, "forms that DFT began to relax": 1}, "its_clusters_with_outer_waters": [{"hydrogen_bonds_given_to_the_outer_waters": 0, "hydrogen_bonds_taken_from_them": 4, "ωB97M-V_charge_on_them_e": -0.36, "ωB97M-V_chemical_potential_less_that_with_no_outer_waters_kJ_per_mol": 6.2}, {"hydrogen_bonds_given_to_the_outer_waters": 0, "hydrogen_bonds_taken_from_them": 4, "ωB97M-V_charge_on_them_e": -0.37, "ωB97M-V_chemical_potential_less_that_with_no_outer_waters_kJ_per_mol": -1.5}, {"hydrogen_bonds_given_to_the_outer_waters": 0, "hydrogen_bonds_taken_from_them": 4, "ωB97M-V_charge_on_them_e": -0.36, "ωB97M-V_chemical_potential_less_that_with_no_outer_waters_kJ_per_mol": -8.1}]}, {"species": "[Au(C₃H₄N₂)(OH)]", "spin": "singlet", "coordination_number": 2, "shape": "linear", "opposite_each_other": ["OH and ring N of C₃H₄N₂"], "bonds_to_the_centre": [{"donor": "ring N of C₃H₄N₂", "B3LYP-D4_lengths_Å": [2.03], "ωB97M-V_bond_orders": [0.39]}, {"donor": "OH", "B3LYP-D4_lengths_Å": [2.013], "ωB97M-V_bond_orders": [0.42]}], "ωB97M-V_charges_e": {"Au": 0.46, "C₃H₄N₂": 0.24, "OH": -0.71}, "the_ligands'_movable_protons_are_on": {"ring N": 1}, "most_positive_proton": {"on": "N", "ωB97M-V_charge_e": 0.379, "B3LYP-D4_bond_length_Å": 1.019}, "ωB97M-V_levels_eV": {"highest filled": -9.331, "lowest empty": 1.073}, "ωB97M-V_dipole_D": 14.26, "ωB97M-V_SMD_solvation_energy_kJ_per_mol": -92.9, "CCSD_T1_diagnostic": 0.0143, "B3LYP-D4_zero_point_energy_kJ_per_mol": 225.2, "symmetry_number": 1, "searched": {"relaxations by the learned potential": 176, "constitutions ranked by DFT": 5, "forms that DFT began to relax": 6}, "B3LYP-D4_harmonic_wavenumbers_cm⁻¹": "7 87 109 213 247 261 527 618 654 682 758 817 855 893 929 971 1079 1099 1140 1210 1282 1372 1462 1541 1584 3280 3291 3298 3594 3786", "B3LYP-D4_atoms_Å": "Au 0.000 0.000 0.000; C 0.894 -3.870 -1.409; C 1.035 -2.507 -1.428; N 0.212 -1.968 -0.451; C -0.412 -2.984 0.145; N -0.018 -4.141 -0.415; H 1.354 -4.653 -2.005; H 1.658 -1.883 -2.062; H -1.130 -2.909 0.957; O -0.255 1.956 0.402; H -0.347 -5.066 -0.140; H 0.395 2.202 1.078", "its_clusters_with_outer_waters": [{"hydrogen_bonds_given_to_the_outer_waters": 1, "hydrogen_bonds_taken_from_them": 2, "ωB97M-V_charge_on_them_e": -0.13, "B3LYP-D4_bonds_to_the_centre_Å": {"ring N of C₃H₄N₂": [2.022], "OH": [2.025]}, "ωB97M-V_chemical_potential_less_that_with_no_outer_waters_kJ_per_mol": 6.5}], "the_first_cluster's_B3LYP-D4_atoms_Å": "Au 0.000 0.000 0.000; C 1.991 -2.811 2.431; C 1.901 -1.563 1.868; N 0.705 -1.487 1.174; C 0.089 -2.662 1.322; N 0.841 -3.477 2.075; H 2.763 -3.272 3.041; H 2.597 -0.730 1.907; H -0.871 -2.936 0.894; O -0.840 1.388 -1.212; H 0.584 -4.465 2.234; H -0.228 2.117 -1.390; O -0.227 -3.263 -4.566; H -0.638 -3.147 -3.679; H 0.731 -3.372 -4.388; O 0.114 -5.340 -1.023; H -0.716 -4.960 -1.351; H 0.763 -4.597 -1.089; O -3.291 1.699 -0.212; H -3.346 2.500 0.330; H -2.363 1.696 -0.583; O -3.284 -2.937 -0.013; H -3.275 -2.058 0.436; H -2.627 -2.863 -0.743; O -2.020 -0.188 -3.075; H -1.502 -0.235 -3.910; H -1.541 0.452 -2.487; O -3.267 -0.544 1.378; H -3.285 0.270 0.813; H -2.393 -0.525 1.799; O -0.607 -0.685 -5.435; H -0.410 -1.622 -5.179; H 0.258 -0.250 -5.481; O 1.998 -3.343 -1.280; H 1.697 -2.447 -1.066; H 2.216 -3.322 -2.239; O 2.525 -3.472 -4.011; H 2.972 -4.298 -4.256; H 3.071 -2.768 -4.398; O -2.856 -4.801 1.927; H -2.998 -4.143 1.197; H -3.618 -5.397 1.881; O -0.367 -5.996 1.662; H -1.278 -5.634 1.776; H -0.174 -5.837 0.708; O -1.415 -2.630 -2.085; H -0.601 -2.500 -1.572; H -1.656 -1.717 -2.408"}], "run_times": ["a search by a learned potential (OrbMol-v2, with a cheap continuum), with single points by B3LYP-D4 in C-PCM water in PySCF, 3 runs (3 to 8 atoms): 18 to 59 s each on 8 vCPUs (AMD EPYC).", "relaxation of the likeliest forms by B3LYP-D4 in C-PCM water, in PySCF, 4 runs (3 to 10 atoms): 17 to 96 s each on 4 vCPUs (AMD EPYC).", "a search by a learned potential (OrbMol-v2, with a cheap continuum), with single points and forces by B3LYP-D4 in C-PCM water in PySCF, 2 runs (10 to 15 atoms): 76 to 204 s each on 8 vCPUs (AMD EPYC).", "vibrations by B3LYP-D4 in C-PCM water, in PySCF, 4 runs (3 to 12 atoms): 5 to 308 s each on 4 vCPUs (AMD EPYC).", "def2-TZVPD single points in PySCF, in four functionals in SMD water, and in ωB97M-V also in C-PCM and a vacuum, 5 runs (3 to 12 atoms): 11 to 247 s each on 4 vCPUs (AMD EPYC, Intel Xeon).", "a search for forms with more bound waters by a learned potential (OrbMol-v2, with a cheap continuum), with single points by B3LYP-D4 in C-PCM water in PySCF, 2 runs (10 to 15 atoms): 23 to 34 s each on 8 vCPUs (AMD EPYC, Intel Xeon).", "a search of outer waters by a learned potential (OrbMol-v2, with a cheap continuum), 7 runs (43 to 48 atoms): 441 to 738 s each on 32 vCPUs (AMD EPYC, Intel Xeon).", "relaxation with outer waters by B3LYP-D4 in C-PCM water, in PySCF, 7 runs (43 to 48 atoms): 338 to 1,836 s each on 16 vCPUs (AMD EPYC, Intel Xeon).", "vibrations with outer waters by B3LYP-D4 in C-PCM water, in PySCF, 8 runs (43 to 48 atoms): 1,085 to 1,407 s each on 32 vCPUs (AMD EPYC, Intel Xeon).", "def2-TZVPD single points in PySCF, in three functionals in SMD water, 3 runs (43 atoms): 1,108 to 1,358 s each on 8 vCPUs (AMD EPYC, Intel Xeon).", "def2-TZVPD single points in PySCF, in three functionals in SMD water, 4 runs (44 to 48 atoms): 520 to 821 s each on 16 vCPUs (AMD EPYC).", "relaxation of the likeliest forms by B3LYP-D4 in C-PCM water, in PySCF (15 atoms): 195 s on 8 vCPUs (AMD EPYC)."]}